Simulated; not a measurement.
{"conductor": "Cu (fcc)", "grain_boundary": "asymmetric 52.2° boundary (3 -4 0)/(2 -11 10) (Σ75)", "guest": "C", "series": ["One C atom in each repeat of the asymmetric 52.2° boundary (3 -4 0)/(2 -11 10) (Σ75) of Cu (fcc)"], "method_of_the_energies": "Plane-wave PAW DFT in our DFT code, at 0 K, without vibrations or spin–orbit coupling. The periodic cell has 251 atoms, and two boundaries about 15 Å apart, which an inversion makes alike. r²SCAN relaxed its atoms (to 0.015 eV/Å, on a coarser mesh, and without the program's test for saddles) and its third vector. The energies are single points on a mesh of 20 k-points in the whole zone, in a single layer along the normal, with a Gaussian smearing of 0.15 eV extrapolated to none, and with the search for lower electronic states on. Those in PBEsol and RPBE are on r²SCAN's structures, scaled evenly to each method's own bulk volume. The plane waves fade out smoothly around 540 eV in r²SCAN, 510 eV in PBEsol and 510 eV in RPBE. The segregation energy is the cost of moving the guest to the boundary from the perfect crystal, so a negative one favours the boundary. In the perfect crystal the guest has the lowest of 2 forms that r²SCAN relaxed, in holes that a learned potential proposed or in an atom's place. That cell is fixed, and has 144 sites and 78 k-points. Any of the host's atoms that are gained or lost count at the bulk's energy. The clean boundary has the same cutoffs and k-points.", "method_of_the_resistance": "Landauer transmission at zero bias between two semi-infinite perfect crystals, from plane-wave PAW DFT in our DFT code, in r²SCAN, PBEsol and LAK (the meta-GGA of Lebeda, Aschebrock and Kümmel), all on one structure. The junction's potential comes from a slab of 379 atoms, with about 15 Å or more of each crystal, k-points that span 38 Å or more, a Gaussian smearing of 0.1 eV and no search for lower electronic states. Each crystal's potential comes from a bulk run of its own. The plane waves fade out smoothly around 540 eV in r²SCAN, 510 eV in PBEsol and 570 eV in LAK. The conductance per area, G, is averaged over the electrons' energies at 300 K, with the atoms at rest, and is summed over 62 inequivalent k-points in r²SCAN, on a fixed mesh of 12×10. With G₁ and G₂ the perfect crystals' ballistic conductances, the specific resistance is 1/G − (1/G₁ + 1/G₂)/2, a formula that takes the arriving electrons' directions to be randomised. 1 fΩ m² is 10⁻¹⁵ Ω m². The junction is one boundary of the periodic cell, cut midway to the next on each side, and not relaxed again. The program's second, refined self-consistent run was left out.", "structure_found_by": "The clean boundary is the lowest that r²SCAN relaxed after a search on learned potentials. The learned potential PET-MAD relaxed one C atom in each of 176 of the boundary's holes, which gave 70 unlike sites that lie within 4 Å of its plane and beside a disturbed atom. This series takes that potential's three lowest, and others spread evenly over its ranks. This one was number 24 from the lowest, and r²SCAN relaxed it, with no annealing. The guests repeat with the cell.", "tests": "For three lone O and C atoms at such boundaries in Ru and Cu, finer meshes at the boundary changed the segregation energy by at most 0.025 eV (2.5%). A finer sum over k-points, with 15 Å of each crystal in place of 11, changed the added resistance by at most 3% of itself. Thicker grains weren't tested with a guest. Without one, grains about 1.7 times as thick changed the resistance by 7% in MoSi2, by 4% in Cu and by under 2% in seven other conductors. On 15 ordered grain boundaries in 11 conductors, 25 Å of each crystal in the slab changed the resistance by at most 0.5%. As a second code, SIESTA with TBtrans repeated 21 of our smaller general boundaries and faults in PBEsol, on the same structures and by the same formula. Of those, 9 had guests, and all were drawn at random. Our DFT code's whole resistance differed from SIESTA's by a median 0.9%, and by at most 19%.", "lab_check": "We found no usable measurement of what a known amount of an impurity adds to a boundary's resistance. On elemental metals' clean boundaries this method missed its lab check, as in earlier studies, since real polycrystals resisted up to several times as much. These energies haven't been compared with measurements.", "geometry": {"chosen": "At random, from the boundaries with unlike planes on the two sides that fit a small periodic cell, are turned by over 15° and lie over 10° from a symmetric one, leaving out those near Σ3 to Σ11. It stands for a general boundary, but isn't a draw from a real film's.", "lower grain": {"plane": "(3 -4 0)", "along_x": "[4 3 1]"}, "upper grain": {"plane": "(2 -11 10)", "along_x": "[5 0 -1]"}, "disorientation_deg": 52.2, "that_smallest_equivalent_rotation's_axis_from_the_boundary's_normal_deg": 90, "sigma": 75, "largest_strain_of_either_grain_in_the_plane_percent": 0.0, "r²SCAN_lattice_constants_A": [3.576, 3.576, 3.576]}, "guests_per_nm2": 1.04, "segregation_energy_eV": {"r²SCAN": -0.59, "PBEsol": -0.6, "RPBE": -0.38}, "resistance": {"r²SCAN": {"specific_resistance_fOhm_m2": 0.304, "conductance_per_fOhm_m2": 0.8621, "perfect_crystal's_ballistic_conductance_per_fOhm_m2": 1.17, "percent_of_channels_reflected": 26.2, "percent_that_must_reflect_for_want_of_a_channel_at_the_same_wavevector_of_this_cell": 3.0, "change_in_the_resistance_on_every_other_k_point_percent": 0.1}, "PBEsol": {"specific_resistance_fOhm_m2": 0.3, "conductance_per_fOhm_m2": 0.8657, "perfect_crystal's_ballistic_conductance_per_fOhm_m2": 1.17, "percent_of_channels_reflected": 25.9, "percent_that_must_reflect_for_want_of_a_channel_at_the_same_wavevector_of_this_cell": 3.0, "change_in_the_resistance_on_every_other_k_point_percent": 0.3}, "LAK": {"specific_resistance_fOhm_m2": 0.314, "conductance_per_fOhm_m2": 0.8534, "perfect_crystal's_ballistic_conductance_per_fOhm_m2": 1.17, "percent_of_channels_reflected": 26.8, "percent_that_must_reflect_for_want_of_a_channel_at_the_same_wavevector_of_this_cell": 3.0, "change_in_the_resistance_on_every_other_k_point_percent": -0.4}}, "its_range_across_methods_as_percent_of_their_mean": 4.8, "resistivity_that_one_such_boundary_across_a_line_every_10_nm_would_add_uOhm_cm": {"r²SCAN": 3.04, "PBEsol": 3.0, "LAK": 3.14}, "the_clean_boundary": {"r²SCAN_energy_J_m2": 0.93, "specific_resistance_fOhm_m2": {"r²SCAN": 0.196, "PBEsol": 0.195, "LAK": 0.202}}, "added_resistance": {"fOhm_m2": {"r²SCAN": 0.108, "PBEsol": 0.104, "LAK": 0.113}, "as_percent_of_the_clean": {"r²SCAN": 55.1, "PBEsol": 53.5, "LAK": 55.8}, "agreement": "Every method has the resistance rise.", "fOhm_m2_on_every_other_k_point": {"r²SCAN": 0.106, "PBEsol": 0.103, "LAK": 0.11}}, "the_boundary": {"about": "In r²SCAN, against the perfect crystal with as many atoms. An atom is disturbed if its dozen or so nearest neighbours lie, as a root mean square, over 0.25 Å from their places on either side. Those counts, the distances and the holes are of the host's atoms alone. A guest's neighbours reach to 1.25 times its shortest bond to another element, allowing for the atoms' sizes.", "guests": [{"height_over_the_boundary's_plane_A": -0.4, "neighbours_A": [["Cu", 1.94], ["Cu", 1.94], ["Cu", 2.0], ["Cu", 2.01], ["Cu", 2.11], ["Cu", 2.13], ["Cu", 2.13]], "Voronoi_volume_A3": 7.7, "Bader_charge_e": -1.02}], "the_guest_in_the_bulk": {"sort": "an added atom", "neighbours_A": [["Cu", 1.9], ["Cu", 1.91], ["Cu", 1.91], ["Cu", 1.91], ["Cu", 1.91], ["Cu", 1.91]], "Voronoi_volume_A3": 6.9, "Bader_charge_e": -1.01}, "farthest_that_a_host_atom_moved_A": 0.57, "with_the_guests": {"repeat's_area_A2": 95.9, "excess_volume_A3_per_A2": 0.27, "disturbed_atoms_per_nm2": 41.7, "thickness_of_their_layer_A": 7.0, "change_in_pairs_within_3.05_A_per_nm2": {"Cu–Cu": -19.8}, "shortest_distances_A": {"Cu–Cu": {"here": 2.29, "in_the_bulk": 2.53}}, "roomiest_hole's_distance_to_its_atoms_A": {"here": 2.0, "in_the_bulk": 1.79}}, "clean": {"repeat's_area_A2": 95.9, "excess_volume_A3_per_A2": 0.21, "disturbed_atoms_per_nm2": 38.6, "thickness_of_their_layer_A": 5.9, "change_in_pairs_within_3.05_A_per_nm2": {"Cu–Cu": -10.4}, "shortest_distances_A": {"Cu–Cu": {"here": 2.29, "in_the_bulk": 2.53}}, "roomiest_hole's_distance_to_its_atoms_A": {"here": 2.0, "in_the_bulk": 1.79}}}, "structure": {"repeat_in_the_plane_A": [[9.1162, 0.0, 0.0], [2.1037, 10.5187, 0.0]], "lower_crystal": {"fills_the_heights_below_A": -0.179, "vectors_A": [[0.7012, 3.5062, 0.0], [-8.415, 3.5062, 0.0], [-2.4544, 0.4909, 0.3576]], "atoms_A": [["Cu", 0.0, 0.0, 0.0]]}, "atoms_between_A": [["Cu", 0.704, 3.51, -0.011], ["Cu", 0.0, 0.0, 0.0], ["Cu", 1.4, 7.009, 0.011], ["Cu", 8.055, 7.497, 0.358], ["Cu", 7.366, 4.008, 0.366], ["Cu", 6.657, 0.49, 0.377], ["Cu", 5.604, 7.987, 0.705], ["Cu", 4.209, 0.985, 0.713], ["Cu", 4.914, 4.49, 0.728], ["Cu", 1.753, 1.478, 1.05], ["Cu", 3.147, 8.478, 1.054], ["Cu", 2.449, 4.979, 1.063], ["Cu", 8.406, 1.969, 1.434], ["Cu", 9.807, 8.97, 1.44], ["Cu", 9.119, 5.473, 1.441], ["Cu", 6.656, 5.96, 1.79], ["Cu", 7.351, 9.452, 1.796], ["Cu", 5.964, 2.469, 1.799], ["Cu", 4.898, 9.946, 2.115], ["Cu", 4.199, 6.446, 2.129], ["Cu", 3.514, 2.958, 2.148], ["Cu", 2.439, 10.448, 2.472], ["Cu", 1.042, 3.44, 2.481], ["Cu", 1.75, 6.941, 2.52], ["Cu", 8.409, 7.417, 2.861], ["Cu", 7.722, 3.959, 2.866], ["Cu", 6.996, 0.409, 2.884], ["Cu", 4.557, 0.9, 3.199], ["Cu", 5.95, 7.895, 3.216], ["Cu", 5.271, 4.445, 3.279], ["Cu", 2.095, 1.399, 3.523], ["Cu", 3.479, 8.407, 3.545], ["Cu", 2.798, 4.918, 3.56], ["Cu", 8.733, 1.905, 3.915], ["Cu", 10.155, 8.89, 3.936], ["Cu", 9.497, 5.417, 3.966], ["Cu", 6.3, 2.432, 4.273], ["Cu", 7.682, 9.338, 4.315], ["Cu", 7.019, 5.901, 4.339], ["Cu", 5.237, 9.85, 4.585], ["Cu", 4.53, 6.393, 4.624], ["Cu", 3.878, 2.862, 4.635], ["Cu", 2.741, 10.404, 4.928], ["Cu", 1.383, 3.352, 4.951], ["Cu", 2.116, 6.887, 5.115], ["Cu", 8.081, 3.919, 5.343], ["Cu", 8.786, 7.345, 5.35], ["Cu", 7.283, 0.323, 5.382], ["Cu", 4.875, 0.809, 5.651], ["Cu", 6.233, 7.764, 5.787], ["Cu", 2.452, 1.278, 5.974], ["Cu", 3.152, 4.743, 6.001], ["Cu", 5.72, 4.513, 6.002], ["Cu", 3.762, 8.452, 6.039], ["Cu", 9.027, 1.812, 6.405], ["Cu", 10.375, 8.945, 6.459], ["Cu", 9.876, 5.371, 6.542], ["Cu", 6.686, 2.305, 6.647], ["Cu", 7.951, 9.136, 6.865], ["Cu", 5.55, 9.795, 7.076], ["Cu", 4.484, 6.492, 7.112], ["Cu", 4.273, 2.764, 7.216], ["Cu", 1.677, 3.051, 7.364], ["Cu", 3.082, 10.344, 7.374], ["Cu", 7.817, 6.579, 7.41], ["C", 4.441, 4.64, 7.699], ["Cu", 8.219, 3.994, 7.766], ["Cu", 2.266, 7.372, 7.885], ["Cu", 5.381, 0.664, 7.993], ["Cu", 7.772, 0.403, 8.109], ["Cu", 2.571, 5.01, 8.347], ["Cu", 5.933, 7.89, 8.414], ["Cu", 2.974, 1.133, 8.468], ["Cu", 6.119, 5.273, 8.586], ["Cu", 9.262, 8.427, 8.787], ["Cu", 6.4, 2.768, 8.927], ["Cu", 9.542, 5.911, 9.035], ["Cu", 3.734, 8.996, 9.257], ["Cu", 0.878, 1.054, 9.392], ["Cu", 0.773, 3.503, 9.466], ["Cu", 4.045, 6.534, 9.589], ["Cu", 4.305, 3.915, 9.676], ["Cu", 7.17, 9.525, 9.777], ["Cu", 7.503, 6.945, 9.983], ["Cu", 4.687, 1.493, 10.077], ["Cu", 7.781, 4.468, 10.232], ["Cu", 10.592, 9.941, 10.304], ["Cu", 8.088, 1.977, 10.392], ["Cu", 1.876, 7.48, 10.395], ["Cu", 2.223, 5.016, 10.742], ["Cu", 2.879, 0.001, 10.793], ["Cu", 2.537, 2.478, 10.795], ["Cu", 5.422, 8.045, 10.918], ["Cu", 5.713, 5.511, 11.133], ["Cu", 8.875, 8.498, 11.362], ["Cu", 6.446, 0.472, 11.365], ["Cu", 6.05, 3.035, 11.376], ["Cu", 9.222, 6.012, 11.585], ["Cu", 3.27, 9.023, 11.834], ["Cu", 9.547, 3.518, 11.846], ["Cu", 0.776, 1.008, 11.852], ["Cu", 3.628, 6.554, 12.054], ["Cu", 3.946, 4.033, 12.227], ["Cu", 6.773, 9.564, 12.34], ["Cu", 4.287, 1.535, 12.419], ["Cu", 7.123, 7.05, 12.502], ["Cu", 7.458, 4.564, 12.739], ["Cu", 10.282, 10.043, 12.85], ["Cu", 7.8, 2.045, 12.874], ["Cu", 1.514, 7.56, 12.949], ["Cu", 1.853, 5.068, 13.195], ["Cu", 2.191, 2.56, 13.328], ["Cu", 2.542, 0.048, 13.343], ["Cu", 5.024, 8.083, 13.431], ["Cu", 5.351, 5.577, 13.632], ["Cu", 5.694, 3.08, 13.835], ["Cu", 6.063, 0.571, 13.865], ["Cu", 8.523, 8.592, 13.893], ["Cu", 8.873, 6.098, 14.094], ["Cu", 9.205, 3.592, 14.304], ["Cu", 0.451, 1.088, 14.358], ["Cu", 2.912, 9.102, 14.379], ["Cu", 3.256, 6.607, 14.544], ["Cu", 3.593, 4.1, 14.748], ["Cu", 6.413, 9.622, 14.859], ["Cu", 3.94, 1.602, 14.873], ["Cu", 6.767, 7.118, 15.001]], "upper_crystal": {"fills_the_heights_above_A": 15.112, "vectors_A": [[9.1162, 0.0, 0.0], [2.1037, 10.5187, 0.0], [0.3506, -2.5011, 0.1192]], "atoms_A": [["Cu", 6.758, 7.12, 15.052]]}}, "run_times": ["relaxations of the guest in the boundary's holes, on the learned potential PET-MAD (251 atoms): 736 s on 32 vCPUs (Intel Xeon).", "r²SCAN relaxation of the boundary with its guest, in our DFT code (251 atoms): 18 s on one H200.", "r²SCAN single points of the grains' perfect crystals, in our DFT code, 2 runs (1 atoms): 8 to 14 s each on one H200.", "r²SCAN relaxation of the clean boundary, in our DFT code (249 atoms): 11 s on one H200.", "relaxations of the guest in the perfect crystal's holes, on the learned potential PET-MAD (145 atoms): 98 s on 32 vCPUs (AMD EPYC).", "r²SCAN relaxation of the guest in the perfect crystal, in our DFT code, 2 runs (144 to 145 atoms): 13 to 19 s each on one H200.", "r²SCAN single point of the perfect supercell, in our DFT code (144 atoms): 45 s on 16 vCPUs (AMD EPYC).", "r²SCAN single point of the guest in the perfect crystal, in our DFT code (145 atoms): 86 s on one H200.", "r²SCAN single point of the perfect supercell, in our DFT code (144 atoms): 127 s on one H200.", "PBEsol relaxation of the bulk, in our DFT code (1 atoms): 6 s on 16 vCPUs (AMD EPYC).", "PBEsol single point of the guest in the perfect crystal, in our DFT code (145 atoms): 51 s on one H200.", "PBEsol single point of the perfect supercell, in our DFT code (144 atoms): 35 s on one H200.", "RPBE relaxation of the bulk, in our DFT code (1 atoms): 6 s on 16 vCPUs (AMD EPYC).", "RPBE single point of the guest in the perfect crystal, in our DFT code (145 atoms): 93 s on one H200.", "RPBE single point of the perfect supercell, in our DFT code (144 atoms): 41 s on one H200.", "r²SCAN single point of the bicrystal with its guests, in our DFT code (251 atoms): 84 s on one H200.", "PBEsol single point of the bicrystal with its guests, in our DFT code (251 atoms): 45 s on one H200.", "PBEsol single points of the grains' perfect crystals, in our DFT code (1 atoms): 14 s on one H200.", "RPBE single point of the bicrystal with its guests, in our DFT code (251 atoms): 67 s on one H200.", "RPBE single points of the grains' perfect crystals, in our DFT code (1 atoms): 12 s on one H200.", "r²SCAN single point of the bicrystal, in our DFT code (249 atoms): 128 s on one H200.", "PBEsol single point of the bicrystal, in our DFT code (249 atoms): 43 s on one H200.", "RPBE single point of the bicrystal, in our DFT code (249 atoms): 45 s on one H200.", "r²SCAN transmission in our DFT code, 2 runs (378 to 379 atoms): 236 to 247 s each on one H200.", "PBEsol transmission in our DFT code (379 atoms): 247 s on one H100.", "LAK transmission in our DFT code, 2 runs (378 to 379 atoms): 264 to 274 s each on one H200.", "PBEsol transmission in our DFT code (378 atoms): 226 s on one H200.", "r²SCAN relaxation of the boundary with its guests taken out again, in our DFT code (249 atoms): 25 s on one H200."]}